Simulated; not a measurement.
{"formula": "Sr2Ge3O8", "space_group": "C2/m", "property": "point defect", "of": {"defect": "interstitial Ge"}, "method": {"name": "HSE06 supercell at one k-point, with the atoms held where r²SCAN left them after a search in PBEsol, and corrected for its size", "program": "VASP 6.6.1, with our DFT code for the band gap and the permittivities, and pydefect 0.10.1 for the correction"}, "notes": ["Charges from +4 to −2 were calculated, in a supercell of 78 atoms whose images lie 9.9 Å apart. There, at one mean-value k-point, away from Γ, VASP relaxed 26 defect structures with PBEsol, and then, with r²SCAN, the best at each charge that the defect held. A relaxation stops, often at its first step in the second functional, once it is predicted to gain under 4 meV more in the first or 8 meV in the second, and that gain is counted. One that runs out of steps may have up to 50 meV left. The size correction (after Kumagai and Oba) uses a static permittivity of 8.1 to 15.4 by axis.", "Each charge's spin was chosen at a k-point that splits degenerate levels, and in PBEsol unless another came close there, so a higher one may be the true one. Only its likeliest places were calculated, so a lower one may have been missed. Only the nearest neighbours are listed, so longer bonds may be left out.", "The remaining notes are on the crystal's structure and ground state.", "The gap in r²SCAN is typically 20 to 30% too narrow, by our tests."], "caution": "Some of these results are doubtful; see the notes after them.", "values": {"host_band_gap_eV": 4.67, "stable_charges": null, "transition_levels": [{"charges": "+4/+1", "above_valence_band_eV": null, "below_conduction_band_eV": null}, {"charges": "+1/0", "above_valence_band_eV": 3.54, "below_conduction_band_eV": 1.12}, {"charges": "0/-2", "above_valence_band_eV": 3.96, "below_conduction_band_eV": 0.71}]}, "structure": {"cell": {"a": 11.768, "b": 5.973, "c": 4.969, "beta": 109.83}, "sites": [["Sr", "4i", 0.2778, 0, 0.8312], ["Ge", "2a", 0, 0, 0], ["Ge", "4h", 0, 0.2639, 0.5], ["O", "4i", 0.0936, 0, 0.3969], ["O", "4i", 0.3983, 0, 0.5256], ["O", "8j", 0.0904, 0.218, 0.8828]], "relaxed_in": "r²SCAN", "starting_structure": "a calculated one from the Alexandria database"}, "ground_state": {"method": "r²SCAN", "program": "our DFT code", "energy_above_hull_meV_per_atom": 51, "magnetic_order": "none"}, "notes_on_the_results": {"notes": ["VASP then ran HSE06 on seven of the defect's structures and on the perfect cell, with the atoms held. Those are the states that were stable in r²SCAN or might become so, and the hybrid hasn't tested any other charge. The valence-band top is the perfect cell's highest level, moved by r²SCAN's step from its k-point to the true top, and the gap of 4.7 eV is HSE06's by our DFT code.", "The study in r²SCAN has these doubts. The closed shell at a charge of +2 came out unstable beside a stable open one, from whose structure it wasn't started. So a lower form or spin of it may have been missed, and its energy and levels aren't settled. The hybrid ran only on its structures, so a level beside a charge of +2 isn't settled here either.", "As the Fermi level rises through the gap, the defect's charge seems to go from +4 to +1, then 0, then −2. (+4/+1) isn't settled, and came out 3.12 eV above the valence-band top and 1.54 eV below the conduction-band bottom. It takes more than one electron at once (negative U), and there the charge +3 lies 0.63 eV higher and +2 lies 0.35 eV higher. (+1/0) lies 3.54 eV above the valence-band top and 1.12 eV below the conduction-band bottom. (0/−2) lies 3.96 eV above the valence-band top and 0.71 eV below the conduction-band bottom. It takes more than one electron at once (negative U), and there the charge −1 lies 0.11 eV higher.", "Counting from the valence-band top, the study from r²SCAN's energies, in the same gap, has (+4/+1) at 3.05 eV; (+1/0) at 3.65 eV; (0/−2) at 3.94 eV. Not all of that study's levels are settled.", "At a charge of +1, with one unpaired electron and 59% of the atoms' spin on one Ge, it has 2 O at 1.82 to 1.90 Å, and one O atom has moved 1.5 Å off its site. At a charge of 0, it has 1 O at 1.85 Å, and one O atom has moved 1.3 Å off its site. At a charge of +4, it has 6 O at 1.92 Å. At a charge of −2, it has 2 O at 1.87 Å, and 4 O atoms have moved 0.8 to 1.0 Å off their sites.", "HSE06 often makes so wide a gap too narrow, by a few tenths of an eV or, in the widest, by over 2 eV, so levels may lie further from one edge or both than is given, and one just inside the true gap may be missed."], "on_the_method": {"known_error": "This sort of defect wasn't checked systematically, but donors' levels deeper than 0.1 eV were 0.3 eV from measured ones on average, and anion vacancies' 0.5 eV."}}, "run_times": {"this_property": ["Our DFT code, r²SCAN single point (13 atoms, 60 k-points): 10 s on 4 vCPUs (Intel Xeon).", "Our DFT code, HSE06 single point with band energies (13 atoms, 32 k-points, bands at 2 k-points): 39 s on 16 vCPUs (Intel Xeon).", "Our DFT code, r²SCAN single point with band energies (13 atoms, 135 k-points, bands at 4 k-points): 15 s on 4 vCPUs (Intel Xeon).", "Our DFT code, r²SCAN DFPT Γ-point phonons, permittivity and Born charges with their ground state (13 atoms, 60 k-points, further k-points of its own for the field's response): 25 s on 16 vCPUs (AMD EPYC).", "pydefect, finite-size charge corrections, 33 runs: 2 to 3 s each on 4 vCPUs, summing to 69 s.", "Its runs, timed or not, include those on the perfect crystal, and the semilocal search for the defect's structures."]}}